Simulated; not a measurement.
{"formula": "BaRu2Si2", "space_group": "I4/mmm", "property": "optical response and colour of a metal", "method": {"name": "r²SCAN", "program": "dft", "known_error": "In our tests on 21 metals, its reflectance near 633 nm missed the measured one by 4 percentage points in the median, but by 19 to 28 in copper, TiN and AuAl₂, and in an earlier test by 38 in VN."}, "notes": ["The spectrum is that of independent particles, without local fields or spin–orbit coupling. The free electrons' damping isn't calculated, but taken as 0.1 eV. The transitions between bands are smeared by 0.1 eV, and their lifetimes, which would smooth peaks and dips, are left out.", "A reflectance is a flat surface's at normal incidence, and the colour is that of its mirror reflection in daylight. They and ε are means over polarisations. The film is free-standing and has that mean ε, and the sunlight is AM1.5G. The sphere is far smaller than the wavelength, and a value for a range is a mean over photon energy.", "The lowest plasmon is taken as the first energy at which ε₁ rises through zero with an ε₂ under 2, or under 5 if that zero is sharp. The strongest peak of energy loss can lie far higher. Over 8 eV ε₁ often grazes zero, so the plasmon can be many eV wide, and another zero could have counted. Its energy hasn't been tested against measurement."], "values": {"unscreened_plasma_energy_of_free_electrons_eV": 3.05, "least_unscreened_plasma_energy_over_polarisations_eV": 2.57, "polarisation_of_plasmon_and_onset": "across c", "lowest_plasmon_eV": 12.66, "interband_onset_eV": null, "reflectance_percent": {"450 nm": 37, "550 nm": 39, "633 nm": 40, "650 nm": 39}, "permittivity_at_633_nm": {"ε1": 5.5, "ε2": 13}, "interband_ε2": {"0.5 eV": 28, "0.75 eV": 19, "1 eV": 14, "1.25 eV": 9.4, "1.5 eV": 11, "2 eV": 13, "3 eV": 9.5, "5 eV": 6.2}, "colour_CIELAB": {"L*": 69, "a*": 1, "b*": 2, "C*": 3}, "sunlight_absorbed_by_an_opaque_piece_percent": 57, "daylight_through_a_10_nm_film_percent": 37, "width_of_hyperbolic_range_eV": 0.0, "absorption_of_a_small_sphere_in_water_um2_per_um3": {"400 to 700 nm": 16, "700 to 1350 nm": 8.6}, "mean_interband_ε2_from_800_to_2500_nm": 15}, "structure": {"cell": {"a": 4.281, "c": 11.293}, "sites": [["Ba", "2a", 0, 0, 0], ["Ru", "4d", 0, 0.5, 0.25], ["Si", "4e", 0, 0, 0.335]], "relaxed_in": "r²SCAN", "starting_structure": "a calculated one, made by putting other elements into a structure from the Materials Project or the Crystallography Open Database and relaxing it with the learned potential PET-OMat"}, "ground_state": {"method": "r²SCAN", "program": "dft", "energy_above_hull_meV_per_atom": 33, "magnetic_order": "none"}, "notes_on_the_results": {"notes": ["The free electrons' plasma energy is 3.05 eV (3.3 across c and 2.6 along c). The plasmon is given for light polarised across c, where the crystal conducts best. That polarisation's ε₁ first rises through zero at 0.92 eV, but with an ε₂ of 18 that is too damped to count as a plasmon. The lowest zero that is sharp, or has little loss, is the plasmon at 12.66 eV.", "Up to 8 eV, the mean ε₂ of the transitions between bands has a local peak of 13 at 1.7 eV. For light polarised across c, the ε₂ of the transitions between bands is already over 1 at 0.3 eV, the lowest energy that is looked at, so no onset is given. A clear window, in which it stays under 1 just above the plasmon, is looked for only where the plasmon lies under 5 eV.", "At 633 nm, by axis, ε is 6.3 + 15i across c and 4.0 + 7.0i along c. Depending on the polarisation, it reflects 44% across c and 30% along c, a contrast of 15 points by the unrounded values.", "Between 0.5 and 5 eV, a small sphere of it in water absorbs with its most prominent peak at 1.20 eV, where its cross-section for each volume is 11 μm² per μm³ and ε is −1.4 + 6.4i for the polarisation that absorbs most. By 5 eV that cross-section has risen further, to 57. The sphere's plasmon needs ε₁ near −3.5 and a small ε₂.", "From 4.47 eV to 5.34 eV, ε₁ is negative for one polarisation and positive for another, and that is the widest of several such stretches. But to count as hyperbolic it has to be larger in size than ε₂ in both, and no such range is 0.05 eV wide. Within that stretch it comes nearest at 4.68 eV, where ε is −1.1 + 7.7i across c and 4.1 + 4.8i along c.", "The remaining notes are on the crystal's structure and ground state.", "The crystal lies 33 meV per atom above another structure of this formula, one built by analogy with a form of BaRu₂Ge₂, in space group Fddd."]}, "run_times": {"this_property": ["r²SCAN single point with independent-particle optics (5 atoms, 576 k-points, 72 bands, k·p interpolation between the k-points): 54 s on 4 vCPUs (Intel Xeon)."]}}